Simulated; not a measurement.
{"formula": "HfMo2O8", "space_group": "C2/c", "property": "point defect", "of": {"defect": "interstitial Mo"}, "method": {"name": "HSE06 supercell at one k-point, with the atoms held where r²SCAN left them after a search in PBEsol, and corrected for its size", "program": "VASP 6.6.1, with our DFT code for the band gap and the permittivities, and pydefect 0.10.1 for the correction", "known_error": "This sort of defect wasn't checked systematically, but donors' levels deeper than 0.1 eV were 0.3 eV from measured ones on average, and anion vacancies' 0.5 eV."}, "notes": ["Charges from +6 to −2 were calculated, in a supercell of 88 atoms whose images lie 10.8 Å apart. There, at one mean-value k-point, away from Γ, VASP relaxed 35 defect structures with PBEsol, and then, with r²SCAN, the best at each charge that the defect held. A relaxation stops, often at its first step in the second functional, once it is predicted to gain under 4 meV more in the first or 8 meV in the second, and that gain is counted. One that runs out of steps may have up to 50 meV left. The size correction (after Kumagai and Oba) uses a static permittivity of 10.8 to 15.3 by axis.", "Each charge's spin was chosen in PBEsol, at a k-point that splits degenerate levels, so a higher one may be the true one. Only its likeliest places were calculated, so a lower one may have been missed. Only the nearest neighbours are listed, so longer bonds may be left out.", "In such a compound of Mo, HSE06's gap may be too wide as well as too narrow, and the levels' depths err with it.", "The remaining notes are on the crystal's structure and ground state.", "In a wide-gap oxide of Ti, V, Nb, Ta, Mo or W, the gap in r²SCAN is typically 0 to 15% below the measured edge of absorption, by our tests."], "caution": "Some of these results are doubtful; see the notes after them.", "structure": {"cell": {"a": 11.453, "b": 7.882, "c": 7.444, "beta": 122.28}, "sites": [["Hf", "4e", 0, 0.0192, 0.25], ["Mo", "8f", 0.2179, 0.278, 0.7577], ["O", "8f", 0.0931, 0.1127, 0.58], ["O", "8f", 0.1333, 0.4629, 0.6639], ["O", "8f", 0.1451, 0.2034, 0.2873], ["O", "8f", 0.1534, 0.1644, 0.9381]], "relaxed_in": "r²SCAN", "starting_structure": "a calculated one from the Materials Project"}, "values": {"host_band_gap_eV": 4.38, "stable_charges": null, "transition_levels": [{"charges": "+6/+5", "above_valence_band_eV": null, "below_conduction_band_eV": null}, {"charges": "+5/+3", "above_valence_band_eV": null, "below_conduction_band_eV": null}, {"charges": "+3/+1", "above_valence_band_eV": null, "below_conduction_band_eV": null}, {"charges": "+1/0", "above_valence_band_eV": null, "below_conduction_band_eV": null}, {"charges": "0/-1", "above_valence_band_eV": null, "below_conduction_band_eV": null}, {"charges": "-1/-2", "above_valence_band_eV": null, "below_conduction_band_eV": null}]}, "ground_state": {"method": "r²SCAN", "program": "our DFT code", "energy_above_hull_meV_per_atom": 0, "magnetic_order": "none"}, "notes_on_the_results": {"notes": ["VASP then ran HSE06 on nine of the defect's structures and on the perfect cell, with the atoms held. Those are the states that were stable in r²SCAN or might become so, and the hybrid hasn't tested any other charge. The valence-band top is the perfect cell's highest level, moved by r²SCAN's step from its k-point to the true top, and the gap of 4.4 eV is HSE06's by our DFT code. These values leave out spin–orbit coupling, which hardly changes the ground state's gap.", "The study in r²SCAN has these doubts. At a charge of +5 the electron settles deeply on Mo, whose empty d levels r²SCAN may put far too low, so that charge's energy and levels aren't settled. The closed shell at a charge of +4 came out unstable beside a stable open one, from whose structure it wasn't started. So a lower form or spin of it may have been missed, and its energy and levels aren't settled. That charge may be the lowest in mid-gap, so the energy there isn't settled. Whether a charge more negative than +5 is stable isn't known, since that turns on an energy that this method can't give. The hybrid ran only on its structures, so a level beside a charge of +4 isn't settled here either.", "At a charge of +2 it was run only without spin, between two states that have spin. So a lower state there may have been missed, and the level that skips it isn't settled.", "As the Fermi level rises through the gap, the defect's charge seems to go from +6 to +5, then +3, then +1, then 0, then −1, then −2. (+6/+5) isn't settled, and came out 1.66 eV above the valence-band top and 2.72 eV below the conduction-band bottom. (+5/+3) isn't settled, and came out 2.43 eV above the valence-band top and 1.94 eV below the conduction-band bottom. It takes more than one electron at once (negative U), and there the charge +4 lies 0.39 eV higher. (+3/+1) isn't settled, and came out 3.03 eV above the valence-band top and 1.35 eV below the conduction-band bottom. It takes more than one electron at once (negative U), and there the charge +2 lies 0.14 eV higher. (+1/0) isn't settled, and came out 3.17 eV above the valence-band top and 1.20 eV below the conduction-band bottom. (0/−1) isn't settled, and came out 4.00 eV above the valence-band top and 0.38 eV below the conduction-band bottom. (−1/−2) isn't settled, and came out 4.12 eV above the valence-band top and 0.25 eV below the conduction-band bottom.", "Counting from the valence-band top, the study from r²SCAN's energies, in the same gap, has (+6/+5) at 1.78 eV; (+5/+3) unsettled at 2.46 eV; (+3/+2) at 2.80 eV; (+2/+1) at 3.08 eV; (+1/0) at 3.50 eV; (0/−1) at 3.95 eV; (−1/−2) at 4.21 eV. That study's energy at a charge of +5 isn't plain r²SCAN's, whose self-interaction tends to spread a carrier. The trapped electron's energy is taken from its orbital, as calculated in the same structure without that carrier. Not all of that study's levels are settled.", "At a charge of +3, with one unpaired electron and 77% of the atoms' spin on three Mo, it has 5 O at 1.75 to 2.10 Å, and 3 O atoms have moved 0.6 to 0.8 Å off their sites. At a charge of +5, with one unpaired electron and 78% of the atoms' spin on one Mo, it has 3 O at 1.65 to 1.97 Å, and one Mo atom has moved 1.2 Å away from it. At a charge of +6, it has 4 O at 1.67 to 2.02 Å, and one Mo atom has moved 1.1 Å away from it. At a charge of +1, with one unpaired electron and 39% of the atoms' spin on one Mo, it has 6 O at 1.90 to 2.13 Å, and 4 O atoms have moved 0.6 to 0.7 Å off their sites. At a charge of 0, with two unpaired electrons and 69% of the atoms' spin on four Mo, it has 6 O at 1.91 to 2.19 Å.", "At a charge of +3, HSE06 leaves a force of 2.5 eV/Å, net of any in the perfect cell, on an atom, so that state might gain up to some tenths of an eV by relaxing. With self-interaction taken out, the study in r²SCAN traps an electron 2.60 eV from the conduction-band bottom, at a charge of +5. Methods can differ by half an eV or more on such a carrier, even on one structure.", "Where Mo has a partly filled d or f shell, its levels are less sure, since its structures and spins are r²SCAN's, and a hybrid too can misplace such a shell. At a charge of +1, 0 and −1 the host's own atoms have taken moments in the hybrid, which the runs without spin lack. That can make it far too stable, so these levels and energies can't be trusted. That near the conduction-band bottom, and at so high a charge, (−1/−2) may not lie in the gap at all, given the error of the correction for the cell's size. At a charge of +6 the correction for the cell's size is 4.3 eV. It takes the charge as a point, and hasn't been tested here at so high a charge, so what rests on that state is less sure than usual.", "Another form of this crystal is 3 meV per atom lower, so this one may be unstable to a distortion that this supercell can't hold."]}, "run_times": {"this_property": ["Our DFT code, r²SCAN single point (22 atoms, 36 k-points): 14 s on 4 vCPUs (AMD EPYC).", "Our DFT code, HSE06 single point with band energies (22 atoms, 3×3×3 k-mesh, bands at 3 k-points): 88 s on 16 vCPUs (AMD EPYC).", "Our DFT code, r²SCAN single point with band energies (22 atoms, 75 k-points, bands at 4 k-points): 17 s on 4 vCPUs (AMD EPYC).", "Our DFT code, r²SCAN DFPT Γ-point phonons, permittivity and Born charges with their ground state (22 atoms, 36 k-points, further k-points of its own for the field's response): 57 s on 16 vCPUs (AMD EPYC).", "pydefect, finite-size charge corrections, 55 runs: 2 to 6 s each on 4 vCPUs, summing to 2.5 min.", "Its runs, timed or not, include those on the perfect crystal, and the semilocal search for the defect's structures."]}}